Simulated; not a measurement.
{"formula": "AgMgRuF6", "space_group": "P-31c", "property": "refractive index and optical absorption", "method": {"name": "r²SCAN by independent particles, moved to HSE06's gap, without excitons, local fields, phonons or spin–orbit coupling", "program": "dft", "known_error": "We have no test on magnets, and in our tests on 54 other crystals with direct gaps over 1.2 eV, it missed the refractive index measured below the gap by 3% on average."}, "notes": ["The onsets share the error of HSE06's gap. In our one test on a magnet of a 4d or 5d metal HSE06's gap was about 2 eV wider than the measured one, and in 44 magnetic insulators of 3d metals it missed by 0.7 eV on average.", "The remaining notes are on the crystal's structure and ground state.", "r²SCAN can choose the wrong magnetic order, or give one to a crystal that really has none."], "caution": "The crystal's structure or ground state is in some doubt; see the notes after the results.", "structure": {"cell": {"a": 5.303, "c": 10.367}, "sites": [["Ag", "2b", 0, 0, 0], ["Mg", "2c", "1/3", "2/3", 0.25], ["Ru", "2d", "2/3", "1/3", 0.25], ["F", "12i", 0.0013, 0.3579, 0.1488]], "relaxed_in": "r²SCAN", "starting_structure": "a calculated one from the Alexandria database"}, "values": {"refractive_index_at_long_wavelengths": 1.59, "electronic_permittivity": 2.53, "refractive_index_at_589_nm": 1.62, "refractive_index_at_589_nm_by_polarisation": {"across c": 1.63, "along c": 1.6}, "birefringence_at_long_wavelengths": 0.03, "birefringence_at_589_nm": 0.029, "abbe_number": null, "onset_of_direct_absorption_at_1_per_μm_eV": 2.75, "onset_above_band_gap_eV": 0.1, "onset_of_direct_absorption_at_10_per_μm_eV": 4.52, "direct_absorption_at_589_nm_per_μm": 0, "efficiency_of_an_ideal_solar_cell_0.5_μm_thick_by_direct_absorption_percent": 3.3}, "ground_state": {"method": "r²SCAN", "program": "dft", "energy_above_hull_meV_per_atom": 64, "magnetic_order": "ferromagnetic", "kind_of_order_is_decided_in_this_method": false}, "notes_on_the_results": {"notes": ["Every transition is moved up by 1.86 eV, which makes the least direct gap 2.65 eV, as in HSE06. That is also its band gap.", "The transition across r²SCAN's least direct gap, at Γ, is forbidden or nearly so: its Kane energy 2|p|²/m is under 0.01 eV. No transition at that point up to 3.0 eV higher has a mean Kane energy of 1 eV.", "Some polarisation reaches 1 per μm at 2.72 eV, and at 2.81 eV all of them do, a spread of 0.09 eV. By axis, it is first reached at 2.72 eV across c and 2.81 eV along c. In between, the strongest absorption falls back to 1.5 per μm, at 2.81 eV.", "Up to 10 eV, the mean ε₂, smoothed by 0.1 eV, has 7 peaks, of which the lowest in energy and the most prominent are 0.10 at 2.8 eV, 0.62 at 4.6 eV, 1.2 at 5.7 eV and 4.1 at 9.8 eV.", "The mean index rises by 0.0276 from 656 to 486 nm, for an Abbe number of 22.4, which doesn't count, since the crystal absorbs at or near those wavelengths.", "The mean indices, the absorption, its onsets and the efficiency are from n and k averaged over the three principal polarisations, whose permittivities are the eigenvalues of the complex tensor. The electronic permittivity is the mean of those eigenvalues in the static limit, and so needn't be the mean index squared.", "Sunlight (AM1.5G) offers 4.5 mA/cm² above the band gap of 2.65 eV, of which a film 500 nm thick on a mirror, with no reflection at its front, absorbs 1.5. With only the radiative loss of a perfect absorber with that gap, a film's efficiency would be 3.3%. That is as uncertain as the absorption near the edge.", "The shift exceeds the gap that it corrects, so the strength of the absorption near the edge is uncertain. Where that absorption is strong, the index is uncertain too, even at long wavelengths. A first run for the transitions at the least direct gap, which isn't listed, settled in another electronic state. It was repeated with the program's search for lower states left on, as it is by default, and then reached the ground state's energy. In a magnet one shift for all transitions is crude, and those within an ion's own shell, which colour many such crystals, are missing.", "The remaining notes are on the crystal's structure and ground state.", "The magnetic order is undecided, since the lowest states are too close to rank with confidence.", "The gap depends on the order: in r²SCAN and on the same k-points, another state, with opposed spins and no net moment, has a gap that is 0.07 eV wider.", "Without a U, the gap in r²SCAN of a compound with moments on an open d shell can be several times too narrow.", "The ground state leaves out spin–orbit coupling, which is strong on Ru, and can change or remove the moments, and with them the order and any gap."]}, "run_times": {"this_property": ["HSE06 single point (18 atoms, 32 k-points, spin-polarised): 32 s on 16 vCPUs (AMD EPYC).", "r²SCAN single point with independent-particle optics (18 atoms, 196 k-points, 153 bands, k·p interpolation between the k-points, spin-polarised): 48 s on 16 vCPUs (AMD EPYC).", "r²SCAN single point with independent-particle optics (18 atoms, 196 k-points, 1 k-point for the optics, 34 empty bands, spin-polarised): 2.5 min on 4 vCPUs (Intel Xeon).", "Together these used 31 vCPU-minutes."]}}